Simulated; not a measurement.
{"formula": "WRuIr6", "space_group": "P4/mmm", "property": "relaxed structure and formation energy", "method": {"name": "r²SCAN", "program": "dft", "known_error": "On alloys and other crystals with few anions or none in our tests, it missed measured formation enthalpies by 0.05 eV per atom and volumes by 1.5% on average. Its competing phases and elements may have used any of our builds. Put on one zero, their energies agreed within 0.13 meV per atom in nine of ten, but about one magnetic run in fifty ended in another state."}, "notes": ["A learned potential took the relaxation's first steps, and DFT finished it. No distortion of lower symmetry was looked for, except any that an order of spins or orbitals brings, so the crystal may be unstable against one.", "The values with spin–orbit coupling rest on a further run, with no atom moved. All the others leave it out.", "The hull is built from a list of measured and predicted phases of these elements, in the same method. Most of those were relaxed by a learned potential and then loosely by DFT, which in a few left the potential's cell as it was.", "In our tests the cohesive energies of 22 transition metals missed by 0.4 eV per atom on average, and a compound carries its elements' errors in proportion.", "The states at the Fermi level are averaged over about 0.1 eV.", "A label such as Ir1 counts that element's sites, in the structure's order.", "The formation energy is relative to bcc W, hcp Ru and fcc Ir.", "Our list of phases has no other structure of this formula, so none was compared."], "values": {"formation_energy_eV_per_atom": -0.15, "energy_above_hull_meV_per_atom": 54, "cohesive_energy_eV_per_atom": 7.28, "band_gap_eV": 0.0, "states_at_fermi_level_per_eV_per_atom": 0.82, "unenhanced_sommerfeld_coefficient_mJ_per_K2_per_mol_of_atoms": 1.94, "density_g_per_cm3": 20.93, "volume_Å3_per_atom": 14.27, "magnetic_order": "none", "formation_energy_with_spin_orbit_eV_per_atom": -0.151, "band_gap_with_spin_orbit_eV": 0.0, "states_at_fermi_level_with_spin_orbit_per_eV_per_atom": 0.85, "dimensions_of_bonding": 3, "is_polar": false, "nearest_neighbours_Å": {"Ir–Ir": 2.72, "Ru–Ir": 2.72, "W–Ir": 2.72}, "neighbours": {"W": "12 Ir at 2.72 Å [cuboctahedron]", "Ru": "12 Ir at 2.72 Å [cuboctahedron]", "Ir1": "8 Ir at 2.72 Å, 2 W at 2.72 Å and 2 Ru at 2.72 Å [cuboctahedron]", "Ir2": "2 W at 2.72 Å, 8 Ir at 2.72 Å and 2 Ru at 2.72 Å [cuboctahedron]"}, "shortest_distances_of_other_pairs_Å": {"W–W": 3.85, "Ru–Ru": 3.85, "W–Ru": 3.85}, "lowest_mixture_of_other_formulas": [{"formula": "WIr3", "space_group": "P6_3/mmc", "share_of_atoms": 0.5, "formation_energy_eV_per_atom": -0.367, "structure_is_from": "the Materials Project"}, {"formula": "RuIr5", "space_group": "Cmmm", "share_of_atoms": 0.375, "formation_energy_eV_per_atom": -0.038, "structure_is_from": "Alexandria"}, {"formula": "RuIr", "space_group": "Pmma", "share_of_atoms": 0.125, "formation_energy_eV_per_atom": -0.052, "structure_is_from": "our own calculations"}], "energy_above_that_mixture_meV_per_atom": 54}, "structure": {"cell": {"a": 5.447, "c": 3.847}, "sites": [["W", "1a", 0, 0, 0], ["Ru", "1c", 0.5, 0.5, 0], ["Ir", "2f", 0, 0.5, 0], ["Ir", "4k", 0.25, 0.25, 0.5]], "relaxed_in": "r²SCAN", "before_relaxation": {"source": "a calculated one from the Alexandria database", "space_group": "P4/mmm", "cell": {"a": 5.488, "c": 3.875}, "sites": [["W", "1a", 0, 0, 0], ["Ru", "1c", 0.5, 0.5, 0], ["Ir", "2f", 0, 0.5, 0], ["Ir", "4k", 0.25, 0.25, 0.5]]}}, "notes_on_the_results": {"notes": ["No lower state came from starting with parallel or opposed spins."]}, "run_times": {"relaxation_and_ground_state": ["The learned potential PET-MAD, first guess at the structure, which DFT may not use (8 atoms): 13 s on 4 vCPUs (AMD EPYC).", "r²SCAN single point, 20 runs: from 9 s (8 atoms, 320 k-points, light settings) to 54 s (16 atoms, 150 k-points, spin-polarised, light settings) on 4 vCPUs (Intel Xeon), summing to 9.2 min.", "r²SCAN single point, 6 runs (16 atoms, spin-polarised): from 11 s (192 k-points, light settings) to 95 s (512 k-points) on 16 vCPUs, summing to 4.9 min.", "r²SCAN relaxation (8 atoms, 320 k-points, 5 steps): 28 s on 4 vCPUs (Intel Xeon).", "r²SCAN single point with band energies (8 atoms, 350 k-points, bands at 194 k-points): 23 s on 4 vCPUs (Intel Xeon).", "r²SCAN single point with density of states (8 atoms, 250 k-points, 2,000-point k-mesh for the density of states): 23 s on 4 vCPUs (Intel Xeon).", "r²SCAN+SOC single point with density of states (8 atoms, 250 k-points, 2,000-point k-mesh for the density of states): 49 s on 16 vCPUs (Intel Xeon).", "Together these used 2.2 vCPU-hours."]}}